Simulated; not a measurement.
{"formula": "In3AlAs4", "space_group": "P-43m", "property": "core-level shift in X-ray photoemission", "of": {"line": "Al 2p", "reference": "aluminium, in space group 225"}, "method": {"name": "r²SCAN without spin–orbit coupling, with a core electron taken out of one atom in a supercell of 32 atoms, and the valence electrons relaxed (ΔSCF). Our own script subtracts the reference crystal's result", "program": "VASP 6.6.1, with our DFT code and pydefect 0.10.1 for a charged supercell's images", "known_error": "In our tests on 31 lines of mostly covalent crystals with a gap and no oxygen or halogen, it missed the measured shifts by 0.3 eV on average, usually too high, and by about 0.9 in diamond, AlN and ZnS, while in ionic oxides most shifts were about 1 eV too high."}, "notes": ["The hole leaves the supercell charged. The screening part includes a correction of +0.20 eV for its periodic images, with the electrons' permittivity of 11.0 that our DFT code gives in r²SCAN.", "Counted from the valence band's top, as the known error's measurements of such crystals are too, a shift tells as much of that top as of the atom's charge. Counted from the Fermi level, as most spectra are, the line would lie higher by up to that top's real distance from the conduction band. The top is r²SCAN's, whose error differs between kinds of state, so a small shift between two crystals with unlike tops may be the functional's.", "A positive shift is a higher binding energy than the reference's. The initial-state part is from the level's depth in the ground state, and the screening part is positive where the hole is screened less well than in the reference. Satellites, vibrations and surfaces are left out.", "The level's depth is from the crystal's own cell, and the screening part from two runs of the supercell with the same settings, with the hole and without. There the hole's atom is a species of its own, and the others may have softer PAW files.", "The reference was calculated at its measured structure."], "caution": "The crystal's structure or ground state is in some doubt; see the notes after the results.", "values": {"binding_energy_from_the_valence_band_top_eV": 72.94, "binding_energy_shift_eV": 0.24, "initial_state_part_eV": -0.31, "screening_part_eV": 0.55, "counted_from": "the valence band's top", "reference_counted_from": "the Fermi level"}, "structure": {"cell": {"a": 5.972}, "sites": [["In", "3c", 0, 0.5, 0.5], ["Al", "1a", 0, 0, 0], ["As", "4e", 0.2391, 0.2391, 0.2391]], "relaxed_in": "r²SCAN+rVV10", "starting_structure": "an ordered model of a disordered alloy, made by putting other elements into a structure from the Materials Project or the Crystallography Open Database and relaxing it with the learned potential PET-OMat"}, "ground_state": {"method": "r²SCAN+rVV10", "program": "our DFT code", "energy_above_hull_meV_per_atom": 8, "magnetic_order": "none"}, "notes_on_the_results": {"notes": ["The remaining notes are on the crystal's structure and ground state.", "At its size, the gap in r²SCAN+rVV10 is typically 20 to 40% too narrow, by our tests, and can be under half the real one."]}, "run_times": {"this_property": ["Our DFT code, r²SCAN DFPT permittivity and Born charges with their ground state (8 atoms, 256 k-points, 256-point k-mesh for the density and further k-points of its own for the field's response): 22 s on 16 vCPUs (AMD EPYC).", "pydefect, image-charge correction: 1 s on 4 vCPUs (AMD EPYC).", "Its runs, timed or not, include those on its reference."]}}